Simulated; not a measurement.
{"formula": "Cs3Ag3Bi2", "space_group": "R-3m", "property": "relaxed structure and formation energy", "method": {"name": "r²SCAN+rVV10", "program": "our DFT code"}, "notes": ["A learned potential took the relaxation's first steps, and DFT finished it. No distortion of lower symmetry was looked for, except any that an order of spins or orbitals brings, so the crystal may be unstable against one.", "The values with spin–orbit coupling rest on a further run, with no atom moved. All the others leave it out. In our tests on six compounds, our DFT code and VASP differed by 0.01 eV per atom on average in the coupling's effect on the formation energy.", "The hull is built from a list of measured and predicted phases of these elements, in the same method. Most of those were relaxed by a learned potential and then loosely by DFT, which in a few left the potential's cell as it was.", "In our tests the cohesive energies of 22 transition metals missed by 0.4 eV per atom on average, and a compound carries its elements' errors in proportion.", "Without spin–orbit coupling, which lowers free atoms of Tl, Pb, Bi and Po, the cohesive energy is too high.", "A label such as Cs1 counts that element's sites, in the structure's order.", "The formation energy is relative to bcc Cs, fcc Ag and rhombohedral Bi.", "Our list of phases has no other structure of this formula, so none was compared.", "The gap in r²SCAN+rVV10 is typically 20 to 30% too narrow, by our tests.", "With spin–orbit coupling a gap in r²SCAN+rVV10 is usually too narrow, so it needn't be nearer the real one than the gap without."], "structure": {"cell": {"a": 6.66, "c": 23.322}, "sites": [["Cs", "3a", 0, 0, 0], ["Cs", "6c", 0, 0, 0.4159], ["Ag", "9d", 0.5, 0, 0.5], ["Bi", "6c", 0, 0, 0.2528]], "relaxed_in": "r²SCAN+rVV10", "before_relaxation": {"source": "a calculated one, made by putting other elements into a structure from the Materials Project or the Crystallography Open Database and relaxing it with the learned potential PET-OMat", "space_group": "R-3m", "cell": {"a": 6.959, "c": 23.494}, "sites": [["Cs", "3a", 0, 0, 0], ["Cs", "6c", 0, 0, 0.4149], ["Ag", "9d", 0.5, 0, 0.5], ["Bi", "6c", 0, 0, 0.2503]]}}, "values": {"formation_energy_eV_per_atom": -0.333, "energy_above_hull_meV_per_atom": 15, "cohesive_energy_eV_per_atom": 2.45, "band_gap_eV": 1.32, "gap_is_direct": false, "least_direct_gap_eV": 1.6, "density_g_per_cm3": 6.34, "volume_Å3_per_atom": 37.33, "magnetic_order": "none", "formation_energy_with_spin_orbit_eV_per_atom": -0.32, "band_gap_with_spin_orbit_eV": 1.12, "least_direct_gap_with_spin_orbit_eV": 1.46, "dimensions_of_bonding": 3, "is_polar": false, "nearest_neighbours_Å": {"Ag–Bi": 2.78, "Cs–Bi": 3.8}, "neighbours": {"Cs1": "6 Bi at 4.28 Å, 6 Cs at 4.30 Å and 6 Ag at 4.34 Å", "Cs2": "4 Bi (1 at 3.80 and 3 at 3.85 Å), 6 Ag at 3.87 Å and 4 Cs (1 at 3.92 and 3 at 4.30 Å)", "Ag": "2 Bi at 2.78 Å (180° apart), 4 Ag at 3.33 Å and 6 Cs (4 at 3.87 and 2 at 4.34 Å)", "Bi": "3 Ag at 2.78 Å and 7 Cs (1 at 3.80, 3 at 3.85 and 3 at 4.28 Å)"}, "lowest_mixture_of_other_formulas": [{"formula": "Cs2AgBi", "space_group": "Cmcm", "share_of_atoms": 0.5, "formation_energy_eV_per_atom": -0.427, "structure_is_by_analogy": true}, {"formula": "CsBi", "space_group": "P2_1/c", "share_of_atoms": 0.25, "formation_energy_eV_per_atom": -0.541, "structure_is_from": "the Materials Project"}, {"formula": "Ag", "share_of_atoms": 0.25}], "energy_above_that_mixture_meV_per_atom": 15}, "notes_on_the_results": {"notes": ["The relaxed crystal is itself among the listed phases, one from OQMD.", "No moments survive from a start with parallel spins.", "The band gap is indirect, from a point near k = (0.22, 0.39, 1) to the zone-boundary point k = (0, 0, 1.5). The least direct gap lies at the zone-boundary point k = (0, 0.5, 1). Here k is in the reciprocal axes of the conventional cell."], "on_the_method": {"known_error": "On compounds with a large volume per atom in our tests, it missed measured formation enthalpies by 0.06 eV per atom and volumes by 1.7% on average. Its competing phases and elements may have used any of our builds. Put on one zero, their energies agreed within 0.13 meV per atom in nine of ten, but about one magnetic run in fifty ended in another state."}}, "run_times": {"relaxation_and_ground_state": ["Our DFT code, r²SCAN+rVV10 single point, 2 runs (8 atoms): 14 s (25 k-points) and 20 s (36 k-points, spin-polarised) on 4 vCPUs (Intel Xeon).", "Our DFT code, r²SCAN+rVV10 relaxation (8 atoms, 36 k-points, 6 steps): 22 s on 4 vCPUs (Intel Xeon).", "Our DFT code, r²SCAN+rVV10 relaxation (8 atoms, 196 k-points, 4 steps): 33 s on 16 vCPUs (Intel Xeon).", "Our DFT code, r²SCAN+rVV10 single point with band energies, 3 runs (8 atoms, 36 k-points): from 13 s (bands at 15 k-points) to 24 s (bands at 18 k-points) on 4 vCPUs (Intel Xeon), summing to 57 s.", "Our DFT code, r²SCAN+rVV10+SOC single point with band energies, 2 runs (8 atoms, 25 k-points): 6 s (bands at 8 k-points) and 16 s (with a search for the band edges over many further k-points) on 16 vCPUs (Intel Xeon).", "Together these used 22 vCPU-minutes."]}}